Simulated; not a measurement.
{"series": "The residual resistivity of amorphous Mo–Si–O with Mo:Si about 3:2", "what_changes": "the share of O", "about": "These values are gathered from the members' own records, and the series may have further members that aren't given here. A pair of members is compared in the methods that have both. The methods disagree on it if two put it in opposite orders, each by more than any stated margin, and it's otherwise too close to tell if one is within that margin. Signs are counted likewise. A percentage is null where the mean size is within the margin. Agreement between methods doesn't show that they're right.", "quantities": [{"quantity": "the residual resistivity, in µΩ·cm", "methods_and_checks": ["The Kubo–Greenwood formula on plane-wave DFT in VASP, with our own extrapolation from an added scattering rate η to none, in three glasses of about 140 atoms that a learned potential quenched, with their atoms at rest after relaxations by a learned potential and then PBEsol. The cells' scatter leaves a value unsure by several per cent or more, in all the methods alike, so close members' order is unsure. We haven't tested the size of the glass's cell, or the speed of its quench. This method missed its lab check on glasses. r²SCAN (or PBEsol, for one with moments) was off by a factor of 1.5 on average, where our limit for passing is 1.35, against the measured resistivities of 14 amorphous alloys of transition metals with Si, Al or N. It was too low for 12 of them, and sevenfold too low for the richest in Si. It also put two of Ti with Si in the wrong order, among three pairs that differ only in composition. All were of two elements, only one had N, and none had Cu, Ru, Rh, Ir, B, C, O or two transition metals."], "members": [{"member": "10.0 at.% O", "r²SCAN": 198.0, "PBEsol": 188.0, "LDA": 187.0}, {"member": "25.0 at.% O", "note": "Its elements have begun to part, on the scale of the whole cell, so the value may depend on the cell's size.", "r²SCAN": 297.0, "PBEsol": 278.0, "LDA": 275.0}, {"member": "40.0 at.% O", "note": "Above about 300 µΩ·cm, localisation and the functionals' too small gaps matter, so the true value may be far higher. In our lab check, glasses with 65% of Si or more came out too low, by up to sevenfold. Its elements have begun to part, on the scale of the whole cell, so the value may depend on the cell's size.", "r²SCAN": 578.0, "PBEsol": 541.0, "LDA": 536.0}], "agreement": {"margin": 10.0, "all methods": {"on_each_member's_sign": {"agree": 3, "disagree": 0}, "on_each_pair's_order": {"agree": 3, "disagree": 0}}, "PBEsol against r²SCAN": {"on_each_member's_sign": {"agree": 3, "disagree": 0}, "on_each_pair's_order": {"agree": 3, "disagree": 0}, "mean_difference": -22.0, "mean_absolute_difference_as_percent_of_the_mean_size": 6.2, "mean_absolute_difference_in_changes_between_members_as_percent_of_their_mean_size": 7.1}, "LDA against r²SCAN": {"on_each_member's_sign": {"agree": 3, "disagree": 0}, "on_each_pair's_order": {"agree": 3, "disagree": 0}, "mean_difference": -25.0, "mean_absolute_difference_as_percent_of_the_mean_size": 7.0, "mean_absolute_difference_in_changes_between_members_as_percent_of_their_mean_size": 8.2}}}]}